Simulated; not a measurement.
{"formula": "LiBaAlP2", "space_group": "C2/m", "property": "band gap", "method": {"name": "HSE06, without phonons or spin–orbit coupling, but for the values that name the coupling", "program": "dft", "known_error": "In our tests on 150 semiconductors to which it gave 1 to 4 eV, HSE06 missed the measured gap by 0.3 eV on average, and was up to about 1 eV too narrow in ionic ones."}, "notes": ["HSE06's band edges were sought on its k-mesh, at points where the ground state's bands lie at or near their edges, and where its own levels pointed to a narrower gap. So a place that symmetry doesn't fix is usually taken from those bands, and is only rough.", "Coordinates of k are in the reciprocal axes of the conventional cell."], "structure": {"cell": {"a": 13.08, "b": 4.068, "c": 9.894, "beta": 122.26}, "sites": [["Li", "4i", 0.151, 0, 0.4339], ["Ba", "4i", 0.3233, 0, 0.8553], ["Al", "4i", 0.4686, 0, 0.3274], ["P", "4i", 0.0525, 0, 0.8285], ["P", "4i", 0.3391, 0, 0.4252]], "relaxed_in": "r²SCAN", "starting_structure": "a calculated one from the Alexandria database"}, "values": {"band_gap_eV": 1.45, "gap_type": "indirect", "valence_top_at": "near k = (0.61, 0, −0.12)", "conduction_bottom_at": "zone-boundary point k = (1, 0, 0)", "least_direct_gap_eV": 1.55, "least_direct_gap_at": "near k = (0.8, 0, −0.07)", "band_gap_with_spin_orbit_eV": 1.44}, "ground_state": {"method": "r²SCAN", "program": "dft", "energy_above_hull_meV_per_atom": 0, "band_gap_eV": 1.1, "magnetic_order": "none"}, "notes_on_the_results": {"notes": ["At their nearest, the two edges' k-points lie 0.28 Å⁻¹ apart.", "The gap with spin–orbit coupling is HSE06's, less the 0.01 eV that the coupling takes from the gap in r²SCAN on this structure."]}, "run_times": {"this_property": ["HSE06 single point with band energies (10 atoms, 81 k-points, bands at 9 k-points): 11 s on 16 vCPUs (AMD EPYC).", "r²SCAN+SOC single point with band energies (10 atoms, 48 k-points, with a search for the band edges over many further k-points): 13 s on 16 vCPUs (AMD EPYC).", "Together these used 6.4 vCPU-minutes.", "Of these, the runs added for a study of the band edges with spin–orbit coupling (methods run: r²SCAN+SOC) used 3.5 vCPU-minutes.", "A calculation may also rest on runs that weren't added for it."]}}